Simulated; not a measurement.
{"formula": "SrV2O4", "space_group": "Pmmn", "property": "effective masses", "method": {"name": "r²SCAN+U without spin–orbit coupling or phonons, as the bare bands' conductivity masses, averaged over each edge's carriers at 300 K", "program": "The DFT code and BoltzTraP2 26.3.1"}, "notes": ["A carrier's mass is the harmonic mean over directions.", "The distance to the next band is the least at one k-point, among the states within 0.1 eV of the edge.", "The moments are held in their order, which a real crystal may have lost at 300 K. Another order, even of nearly the same energy, can halve or double a heavy mass.", "Values are capped at 50 mₑ. A heavier mass is only rough, and the interpolation's noise can make it far too light.", "These masses can depend strongly on the U, and with the same U two codes differed by a quarter in one of our tests. Real carriers in such a crystal may hop as small polarons, which are left out.", "Coordinates of k are in the reciprocal axes of the conventional cell.", "The remaining notes are on the crystal's structure and ground state.", "In our tests on oxides, the gap in r²SCAN with a U missed measured ones by 0.5 eV on average, and was about as often too wide as too narrow.", "r²SCAN+U can choose the wrong magnetic order, or give one to a crystal that really has none."], "caution": "Some of these results are doubtful; see the notes after them.", "values": {"electron_mass_mₑ": 8.6, "electron_masses_by_direction_mₑ": {"along a": 6.0, "along c": 6.7, "along b": 32}, "electron_density_of_states_mass_mₑ": 5.8, "effective_density_of_conduction_states_at_300_K_per_cm3": 3.5e+20, "conduction_bottom_at": "Γ", "distance_to_the_next_conduction_band_of_its_spin_eV": 0.04, "hole_mass_mₑ": 3.7, "hole_masses_by_direction_mₑ": {"along c": 2.0, "along a": 3.3, "along b": "over 50"}, "hole_density_of_states_mass_mₑ": 5.3, "effective_density_of_valence_states_at_300_K_per_cm3": 3.1e+20, "valence_top_at": "zone-boundary point k = (0, 0.5, 0)", "distance_to_the_next_valence_band_of_its_spin_eV": 0.05}, "structure": {"origin_choice": 2, "cell": {"a": 5.91, "b": 11.706, "c": 5.219}, "sites": [["Sr", "2a", 0.25, 0.25, 0.1499], ["Sr", "2b", 0.25, 0.75, 0.4486], ["V", "4c", 0, 0, 0], ["V", "4e", 0.25, 0.0075, 0.5067], ["O", "4e", 0.25, 0.0929, 0.8407], ["O", "4e", 0.25, 0.5843, 0.1692], ["O", "8g", 0.0022, 0.5967, 0.6581]], "relaxed_in": "r²SCAN+U (U = 1 eV on V)", "starting_structure": "a guess, made by putting other elements into another crystal's structure, and relaxing or resizing it with learned potentials"}, "ground_state": {"method": "r²SCAN+U", "program": "dft", "energy_above_hull_meV_per_atom": 0, "magnetic_order": "antiferromagnetic"}, "notes_on_the_results": {"notes": ["The valence band comes within 0.02 eV of its top at Γ too.", "Holes, whose edge lies at the zone-boundary point k = (0, 0.5, 0): 1.97 mₑ along c, 3.34 along a and 1800 along b, with a harmonic mean of 3.72. Their band comes within 0.02 eV of that edge at Γ, where the gap counts as direct. Their density-of-states mass, with all bands and valleys, is 5.33 mₑ. At the edge's own wavevector, the next band of its spin lies 0.07 eV lower. Among the states within 0.1 eV of the edge, that vertical distance falls to about 0.05 eV.", "The gap of these bands, 1.14 eV, is well under HSE06's, 2.59, but HSE06 can overstate the gaps of such compounds, so either may be the nearer."], "on_the_method": {"known_error": "We have no test on magnets or on bands as narrow as its electrons' and holes', whose masses depend strongly on the functional and the U, and whose real carriers often hop as small polarons."}}, "run_times": {"this_property": ["r²SCAN+U single point with band energies, 6 runs (28 atoms, 120 k-points, spin-polarised): from 45 s (bands at 46 k-points) to 1.9 min (bands at 320 k-points) on 16 vCPUs (AMD EPYC), summing to 7.8 min.", "BoltzTraP2, band interpolation and Boltzmann transport (28 atoms, 24 bands, 673 irreducible k-points): 38 s on 4 vCPUs (AMD EPYC).", "Together these used 2.1 vCPU-hours."]}}